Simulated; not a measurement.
{"subject": "A step of wet etching: the Si–H bond of Si(SiH₃)₃–H, attacked in water by HF₂⁻ with NH₄⁺, with 3 further water molecules", "context": "The cluster is a free molecule that stands for one site of silicon, with no lattice to hold it. The etchant is met in buffered HF. Clusters and etchants are crossed systematically, so this needn't be a workable etch, and one step's rate isn't a film's etch rate.", "cluster_smiles": "[SiH3][Si:1]([SiH3])([SiH3])[H:2]", "etchant_smiles": "[F-:3].F.[NH4+]", "numbered_atoms": "1 is the centre, 2 leaves it, and 3 or an atom like it attacks. Protons on N, O, S and halogens are free to move, so the names are of the starting forms.", "total_charge": 0, "method": {"search": "A learned potential (OrbMol-v2), with a correction for the solvent that we fitted to DFT, searched at random for the complexes, intermediates and saddles, with protons passing directly or by way of the other molecules. It kept only paths on which the named etchant breaks the named bond, though a water may bind the centre too, and which leave the cluster's other bonds whole. So an attack by another of the molecules, on another bond or on a capping group may be faster. Most of that search ran on a quicker network that we taught to copy the potential, which then refined the lowest. All structures are closed shells, so no path by way of radicals, or of the solid's own electrons and holes, was searched.", "structures_and_vibrations": "B3LYP-D4 in PySCF, in a C-PCM continuum of water with SMD's radii (but at least 2 Å for metals), then converged the lowest candidates, followed each saddle downhill to both its ends by relaxations in short steps, and gave the vibrations, by differences of its forces. Its basis is def2-SVP on H to F, and def2-TZVP on heavier atoms without the main groups' f functions, with diffuse functions on N, chalcogens and halogens. Every structure, vibration and energy here is from DFT or beyond. ", "energies": "Final energies are single points by PySCF, in the def2-TZVPD basis with density fitting, in SMD's continuum of water at 25 °C, with SMD18's radii for Br and I and at least 2 Å for each metal. Elements past Kr have def2's scalar-relativistic core potentials, and there is no other relativity, no spin–orbit coupling and no counterpoise correction. The second continuum is C-PCM, with 1.2 times the van der Waals radii (1.32 Å for H, and at least 2.4 Å for metals) and no surface tensions. The values in a vacuum are on the same structures. There most ions with two or more negative charges don't bind their last electrons, which only the basis holds in. CCSD(T) is a composite estimate of its basis limit in a vacuum, with ωB97M-V's solvation energy added: Hartree–Fock in quadruple zeta, MP2's correlation extrapolated from triple and quadruple zeta (both by PySCF), and Psi4's DLPNO-CCSD(T) less its local MP2 in triple zeta, with its normal cut-offs, but for a tight one on pairs and looser ones on triples. The bases are jun-cc-pV(n+d)Z for H, B to F and Al to Cl, cc-pwCVnZ for the d block, and aug-cc-pwCVnZ less its highest diffuse shell for the heavier p block, with core potentials from Cu on. The d block's outer cores and the heavier p block's d shells are correlated, and other cores are frozen. On 14 small reactions of ours, the local approximation was 0.014 eV (0.6% of their mean size) from canonical CCSD(T) on average, and at most 0.04 eV (3%), and bound every complex a little too weakly.", "charges_and_bond_orders": "Charges, Wiberg's bond orders (both in intrinsic atomic orbitals) and frontier levels are ωB97M-V's in SMD. Atoms are numbered by their lines in that point's own structure, and angles are in degrees.", "free_energies": "A free energy adds to each method's energy the zero-point and thermal terms of a rigid rotor and harmonic oscillator, with Grimme's free-rotor entropy for soft modes, at 1 mol/L. Each state is the lowest arrangement that was found for it, with no symmetry number or entropy of conformers, so values are for one bond. Changes of conformer and of hydrogen bonds, the moves of protons away from an intermediate's centre or within the reactants' and products' complexes, and a metal's uptake of water are all taken to be fast.", "barriers_and_rates": "The barrier is the largest rise in free energy along the path, from the separate reactants, their complex, or any intermediate that is reached before that rise's top. B3LYP-D4, with estimated thermal terms, judges which minima off the path are so reached. But where such a minimum seemed deep enough to raise the barrier, and its way in lay within about 30 kJ/mol of that top, ωB97M-V at 25 °C settles it for all methods. Every method's barrier is along the path that is lowest by ωB97M-V, which needn't be its own lowest. Rates are Eyring's, with no tunnelling or recrossing. The continuum is that of pure water at 25 °C at every temperature, which is a rough stand-in for a hot or concentrated bath, and its own entropy is counted in the energy. Bringing molecules together costs a gas's entropy here, so a barrier from the separate reactants probably grows too fast with temperature, by roughly 15 kJ/mol in 100 K, and these rates give no reliable activation energy."}, "known_errors": "These calculations missed their check against measurements, in every method. On 31 measured rates of molecules in water, ωB97M-V's barriers are 13 kJ/mol (17%) off on average, which is over a hundredfold in rate. It orders 49 of 53 clearly different pairs of molecules' rates rightly, but its differences are about as far off as the measured ones are large. Against 19 etch rates of Si, Ge and their compounds, each taken as one site's barrier, it's 27 kJ/mol (30%) off, and orders only 16 of 21 clear pairs rightly, so it doesn't predict selectivities. Its 22 activation energies are 30 kJ/mol (51%) too low on average. No molecule tested an oxidation, fluoride's attack on Si, or any bond of Si or Ge but Si–O, and nothing tested HfO₂, ZrO₂, a low-k film or any III–V compound but AlN. For Si–Si and Si–H bonds, ωB97M-V's barriers are 4 kJ/mol (5%) off on average against five etch rates of silicon, in baths with no oxidant. In our own tests, three new searches in place of the one, with an earlier and less thorough way of following them up, moved 102 barriers by 4 kJ/mol (6%) on average, 13 of them by over 10, and by at most 26. Converging and vibrating the structures again in a triple-zeta basis on every atom moved 21 smaller cases' barriers by 1.2 kJ/mol (1.4%) on average, and by at most 4. The forces leave out the grid's response. Adding it, on a finer grid, moved 34 structures' free energies by 0.3 kJ/mol on average (0.4% of a typical barrier), and by at most 3.", "separate_reactants": {"about": "The zero of every level is the cluster alone at 1 mol/L, and the etchant together with its waters at 1 mol/L, each in the continuum. That leaves out the coming together of HF₂⁻ and NH₄⁺ from a dilute bath, whose free energy is +11 kJ/mol by ωB97M-V at 1 mol/L, from three waters round each.", "cluster": {"centre": "Si2", "centre's_charge": -0.0, "centre's_neighbours": [{"atoms": "Si2–H8", "group": "H, which leaves", "length_ang": 1.491, "bond_order": 0.96, "charge": -0.09}, {"atoms": "Si2–Si1", "group": "SiH₃", "length_ang": 2.346, "bond_order": 1.0, "charge": 0.41, "angle_from_the_leaving_atom": 109}, {"atoms": "Si2–Si3", "group": "SiH₃", "length_ang": 2.346, "bond_order": 1.0, "charge": 0.41, "angle_from_the_leaving_atom": 109}, {"atoms": "Si2–Si4", "group": "SiH₃", "length_ang": 2.346, "bond_order": 1.0, "charge": 0.41, "angle_from_the_leaving_atom": 109}], "highest_filled_eV": -9.767, "lowest_empty_eV": 1.078}, "etchant_with_its_waters": {"molecules": "HF₂⁻ + NH₄⁺ + 3 H₂O", "highest_filled_eV": -11.541}}, "mechanism": "associative: the centre takes a new group, and the bond breaks afterwards", "lowest_path_found": [{"point": "the reactants' complex", "molecules": "Si₄H₁₀ + HF₂⁻ + NH₄⁺ + 3 H₂O", "free_energy_at_25_C_kJ_per_mol": {"ωB97M-V": 27.0, "PBE0-D3(BJ)": 28.2, "r²SCAN-D4": 27.7, "LC-ωPBE-D3(BJ)": 26.3, "ωB97M-V in C-PCM": 33.8}, "energy_without_thermal_terms_by_ωB97M-V_kJ_per_mol": -24.0, "centre": "Si2", "centre's_charge": -0.0, "centre's_neighbours": [{"atoms": "Si2–H5", "group": "H, which leaves", "length_ang": 1.483, "bond_order": 0.96, "charge": -0.1}, {"atoms": "Si2–Si1", "group": "SiH₃", "length_ang": 2.346, "bond_order": 1.0, "charge": 0.41, "angle_from_the_leaving_atom": 110}, {"atoms": "Si2–Si3", "group": "SiH₃", "length_ang": 2.345, "bond_order": 1.0, "charge": 0.41, "angle_from_the_leaving_atom": 109}, {"atoms": "Si2–Si4", "group": "SiH₃", "length_ang": 2.346, "bond_order": 1.0, "charge": 0.41, "angle_from_the_leaving_atom": 109}]}, {"point": "saddle 1", "what": "Between the two ends of its descents, Si2–F7 forms.", "unstable_mode_per_cm": "106i", "that_mode_mostly_changes": ["Si2–F7"], "free_energy_at_25_C_kJ_per_mol": {"ωB97M-V": 82.4, "PBE0-D3(BJ)": 86.6, "r²SCAN-D4": 82.9, "LC-ωPBE-D3(BJ)": 87.0, "ωB97M-V in C-PCM": 85.4}, "energy_without_thermal_terms_by_ωB97M-V_kJ_per_mol": 30.6, "centre": "Si2", "centre's_charge": 0.23, "centre's_neighbours": [{"atoms": "Si2–H5", "group": "H, which leaves", "length_ang": 1.487, "bond_order": 0.93, "charge": -0.13}, {"atoms": "Si2–Si1", "group": "SiH₃", "length_ang": 2.422, "bond_order": 0.88, "charge": 0.24, "angle_from_the_leaving_atom": 95}, {"atoms": "Si2–Si3", "group": "SiH₃", "length_ang": 2.339, "bond_order": 0.98, "charge": 0.37, "angle_from_the_leaving_atom": 118}, {"atoms": "Si2–Si4", "group": "SiH₃", "length_ang": 2.339, "bond_order": 0.98, "charge": 0.38, "angle_from_the_leaving_atom": 118}, {"atoms": "Si2–F7", "group": "F", "length_ang": 2.162, "bond_order": 0.16, "charge": -0.72, "hydrogen_bonds_accepted": 1, "angle_from_the_leaving_atom": 80}]}, {"point": "intermediate 1", "what": "an adduct", "molecules": "Si₄H₁₀F⁻ + HF + NH₄⁺ + 3 H₂O", "free_energy_at_25_C_kJ_per_mol": {"ωB97M-V": 72.1, "PBE0-D3(BJ)": 72.9, "r²SCAN-D4": 73.5, "LC-ωPBE-D3(BJ)": 78.4, "ωB97M-V in C-PCM": 79.1}, "energy_without_thermal_terms_by_ωB97M-V_kJ_per_mol": 17.6, "centre": "Si2", "centre's_charge": 0.33, "centre's_neighbours": [{"atoms": "Si2–H5", "group": "H, which leaves", "length_ang": 1.491, "bond_order": 0.9, "charge": -0.15}, {"atoms": "Si2–Si1", "group": "SiH₃", "length_ang": 2.47, "bond_order": 0.81, "charge": 0.18, "angle_from_the_leaving_atom": 89}, {"atoms": "Si2–Si3", "group": "SiH₃", "length_ang": 2.339, "bond_order": 0.97, "charge": 0.37, "angle_from_the_leaving_atom": 121}, {"atoms": "Si2–Si4", "group": "SiH₃", "length_ang": 2.341, "bond_order": 0.97, "charge": 0.35, "angle_from_the_leaving_atom": 122}, {"atoms": "Si2–F7", "group": "F", "length_ang": 1.929, "bond_order": 0.25, "charge": -0.68, "hydrogen_bonds_accepted": 1, "angle_from_the_leaving_atom": 86}]}, {"point": "saddle 2", "what": "Between the two ends of its descents, Si2–H5 breaks and H21 moves from F7 to H5.", "unstable_mode_per_cm": "376i", "that_mode_mostly_changes": ["F7–H21", "H5–H21", "Si2–H5"], "free_energy_at_25_C_kJ_per_mol": {"ωB97M-V": 88.8, "PBE0-D3(BJ)": 87.2, "r²SCAN-D4": 80.5, "LC-ωPBE-D3(BJ)": 91.5, "ωB97M-V in C-PCM": 94.4}, "energy_without_thermal_terms_by_ωB97M-V_kJ_per_mol": 41.7, "centre": "Si2", "centre's_charge": 0.42, "centre's_neighbours": [{"atoms": "Si2–H5", "group": "H₂, which leaves", "length_ang": 1.912, "bond_order": 0.27, "charge": -0.28}, {"atoms": "Si2–Si1", "group": "SiH₃", "length_ang": 2.341, "bond_order": 0.97, "charge": 0.4, "angle_from_the_leaving_atom": 76}, {"atoms": "Si2–Si3", "group": "SiH₃", "length_ang": 2.341, "bond_order": 0.97, "charge": 0.38, "angle_from_the_leaving_atom": 80}, {"atoms": "Si2–Si4", "group": "SiH₃", "length_ang": 2.341, "bond_order": 0.97, "charge": 0.39, "angle_from_the_leaving_atom": 80}, {"atoms": "Si2–F6", "group": "F", "length_ang": 1.735, "bond_order": 0.44, "charge": -0.62, "hydrogen_bonds_accepted": 1, "angle_from_the_leaving_atom": 178}], "other_changing_bonds": [{"atoms": "H5–H21", "length_ang": 0.991, "bond_order": 0.45}, {"atoms": "F7–H21", "length_ang": 1.175, "bond_order": 0.37}]}, {"point": "the products' complex", "molecules": "Si₄H₉F + F⁻ + NH₄⁺ + H₂ + 3 H₂O", "free_energy_at_25_C_kJ_per_mol": {"ωB97M-V": -32.9, "PBE0-D3(BJ)": -10.5, "r²SCAN-D4": -24.5, "LC-ωPBE-D3(BJ)": -24.2, "ωB97M-V in C-PCM": -25.4}, "energy_without_thermal_terms_by_ωB97M-V_kJ_per_mol": -66.3, "centre": "Si2", "centre's_charge": 0.56, "centre's_neighbours": [{"atoms": "Si2–H5", "group": "H₂, which leaves", "length_ang": 3.584, "bond_order": 0, "charge": 0.01}, {"atoms": "Si2–Si1", "group": "SiH₃", "length_ang": 2.344, "bond_order": 0.97, "charge": 0.39}, {"atoms": "Si2–Si3", "group": "SiH₃", "length_ang": 2.345, "bond_order": 0.97, "charge": 0.38}, {"atoms": "Si2–Si4", "group": "SiH₃", "length_ang": 2.345, "bond_order": 0.97, "charge": 0.38}, {"atoms": "Si2–F6", "group": "F", "length_ang": 1.69, "bond_order": 0.52, "charge": -0.63, "hydrogen_bonds_accepted": 0}]}], "barrier": {"at_25_C_kJ_per_mol": {"ωB97M-V": 88.8, "PBE0-D3(BJ)": 87.2, "r²SCAN-D4": 82.9, "LC-ωPBE-D3(BJ)": 91.5, "ωB97M-V in C-PCM": 94.4}, "range_over_the_methods_kJ_per_mol": 11.5, "that_range_as_percent_of_ωB97M-V's_barrier": 13, "by_ωB97M-V_it_runs": "from the separate reactants to saddle 2", "its_parts_by_ωB97M-V_kJ_per_mol": {"energy_in_a_vacuum": 65.6, "the_continuum": -24.0, "zero_point_energy": -2.8, "thermal_enthalpy": 2.6, "minus_T_times_entropy": 47.4}, "the_same_rise_by_the_structures'_B3LYP-D4_kJ_per_mol": 103.1}, "rates": [{"celsius": 25, "barrier_by_ωB97M-V_kJ_per_mol": 88.8, "log10_of_the_rate_per_second_with_1_mol_per_L_of_etchant_with_its_parts_together": {"ωB97M-V": -2.8, "PBE0-D3(BJ)": -2.5, "r²SCAN-D4": -1.7, "LC-ωPBE-D3(BJ)": -3.2, "ωB97M-V in C-PCM": -3.7}}, {"celsius": 80, "barrier_by_ωB97M-V_kJ_per_mol": 98.1, "log10_of_the_rate_per_second_with_1_mol_per_L_of_etchant_with_its_parts_together": {"ωB97M-V": -1.6, "PBE0-D3(BJ)": -1.4, "r²SCAN-D4": -0.8, "LC-ωPBE-D3(BJ)": -2.0, "ωB97M-V in C-PCM": -2.5}}], "net_reaction": {"about": "That bond's reaction with the neutral reagent, between separate molecules in the continuum with no explicit water, each at 1 mol/L but for water, which is pure. Against eight measured equilibria, ωB97M-V's net reactions are 28 kJ/mol (109%) too favourable for the four in which HF replaces a borate's OH, and 6 (47%) off on average for the rest. Against the NBS tables (Wagman et al., J. Phys. Chem. Ref. Data 11, Suppl. 2, 1982), ωB97M-V in SMD hydrates a lone HF 14 kJ/mol (43%) too weakly, and a water 4 kJ/mol (16%) too strongly, which by itself makes the side with HF too high.", "smiles": "F + [SiH3][SiH]([SiH3])[SiH3] >> F[Si]([SiH3])([SiH3])[SiH3] + [H][H]", "free_energy_at_25_C_kJ_per_mol": {"ωB97M-V": -65.8, "PBE0-D3(BJ)": -56.1, "r²SCAN-D4": -70.6, "LC-ωPBE-D3(BJ)": -60.0, "CCSD(T)": -62.2, "ωB97M-V in C-PCM": -70.2}, "energy_without_thermal_terms_by_ωB97M-V_kJ_per_mol": -60.6}, "starts_in_the_search": 10217, "series": ["Si–H, with H or SiH₃ on the centre, in which what changes is the number of SiH₃ groups on the centre", "Si–H, with OH or SiH₃ on the centre, in which what changes is the number of SiH₃ groups on the centre", "Si–H, with F or SiH₃ on the centre, in which what changes is the number of SiH₃ groups on the centre", "Si–H, with SiH₃ or GeH₃ on the centre, in which what changes is the number of GeH₃ groups on the centre", "M–H with three M′H₃ groups, in which what changes is the elements M and M′", "Si–H, with SiH₃ or OSiH₃ on the centre, in which what changes is the number of OSiH₃ groups on the centre", "Si(SiH₃)₃–H with each etchant"], "structures_ang": {"the separate cluster": ["Si -0.854 -2.035 -0.219", "Si -0.554 0.232 0.304", "Si -0.176 1.452 -1.663", "Si 1.281 0.477 1.745", "H 0.366 -2.557 -0.890", "H -1.093 -2.835 1.012", "H -2.010 -2.222 -1.136", "H -1.780 0.748 0.977", "H 1.048 0.942 -2.337", "H 0.017 2.896 -1.365", "H -1.322 1.314 -2.602", "H 1.491 1.907 2.096", "H 1.077 -0.292 3.001", "H 2.510 -0.028 1.078"], "the reactants' complex": ["Si -0.237 1.123 2.619", "Si 1.048 0.882 0.673", "Si 1.624 2.987 -0.185", "Si 2.984 -0.344 1.178", "H 0.270 0.140 -0.349", "F -0.880 -1.347 -2.736", "F -0.794 0.942 -3.013", "N -2.398 -1.149 -0.442", "O 0.924 -2.622 -1.229", "O -0.546 -2.674 1.095", "O -2.244 1.708 -0.801", "H -1.483 1.891 2.361", "H 0.553 1.847 3.651", "H -0.611 -0.207 3.170", "H 2.405 2.849 -1.444", "H 2.456 3.725 0.802", "H 0.410 3.797 -0.473", "H 3.805 -0.575 -0.040", "H 2.632 -1.663 1.766", "H 3.812 0.400 2.164", "H 0.068 -2.697 0.319", "H -2.436 -0.114 -0.343", "H -1.807 -1.587 0.297", "H -3.344 -1.539 -0.412", "H -0.814 -0.113 -2.902", "H 0.295 -2.162 -1.838", "H 1.076 -3.491 -1.630", "H -1.951 -1.349 -1.363", "H -0.020 -2.322 1.828", "H -3.069 2.119 -1.100", "H -1.729 1.548 -1.621"], "saddle 1": ["Si 0.012 -3.096 -2.735", "Si 0.351 -0.740 -2.288", "Si 2.221 -1.062 -0.919", "Si -1.780 -0.389 -1.390", "H 0.585 -0.361 -3.707", "F -1.986 0.662 2.879", "F 0.661 1.386 -2.050", "N -1.936 3.035 1.366", "O 2.085 -0.870 3.119", "O 0.516 2.250 0.301", "O -0.038 0.016 1.691", "H 1.182 -3.755 -3.400", "H -1.147 -3.370 -3.646", "H -0.255 -3.926 -1.517", "H 3.352 -1.544 -1.765", "H 2.708 0.127 -0.174", "H 1.950 -2.138 0.075", "H -2.139 -1.494 -0.459", "H -2.775 -0.433 -2.502", "H -1.989 0.894 -0.671", "H 0.723 -0.292 2.247", "H -1.010 2.860 0.901", "H -1.904 3.905 1.908", "H -2.134 2.232 1.995", "H -2.673 3.107 0.656", "H 2.463 -1.633 2.653", "H 1.868 -1.206 4.003", "H 0.599 1.936 -0.663", "H 1.332 2.727 0.509", "H 0.263 0.830 1.202", "H -1.101 0.341 2.380"], "intermediate 1": ["Si -0.826 -2.582 1.595", "Si -0.994 -0.125 1.403", "Si -2.521 -0.005 3.172", "Si -1.887 -0.335 -0.751", "H 0.474 -0.021 1.637", "F 2.972 1.486 0.538", "F -0.959 1.798 1.262", "N 2.557 -1.051 -0.517", "O 1.409 -0.436 -2.987", "O 0.478 2.172 -2.680", "O 1.048 2.734 -0.060", "H -1.963 -3.414 1.075", "H 0.370 -3.097 0.838", "H -0.610 -3.106 2.987", "H -3.587 -1.029 2.975", "H -3.203 1.307 3.369", "H -1.848 -0.337 4.462", "H -1.989 0.918 -1.553", "H -1.115 -1.313 -1.571", "H -3.268 -0.887 -0.633", "H 2.100 -0.859 -1.446", "H 2.099 2.051 0.269", "H 3.447 -1.540 -0.665", "H 2.731 -0.146 -0.032", "H 1.944 -1.643 0.054", "H 0.628 -0.990 -3.138", "H 1.057 0.482 -2.917", "H -0.486 2.205 -2.806", "H 0.837 2.805 -3.324", "H 0.843 2.566 -1.014", "H 0.260 2.392 0.455"], "saddle 2": ["Si 3.167 -2.326 -0.979", "Si 1.160 -1.387 -0.221", "Si 1.375 0.192 1.495", "Si -0.475 -1.036 -1.859", "H 1.987 0.037 -1.193", "F 0.465 -2.719 0.646", "F 1.735 2.073 -1.888", "N -2.522 2.089 -0.041", "O -2.369 0.279 2.084", "O -2.091 -2.403 1.613", "O -0.206 3.496 -0.752", "H 3.223 -2.295 -2.466", "H 3.342 -3.744 -0.552", "H 4.328 -1.554 -0.460", "H 0.898 -0.328 2.807", "H 0.606 1.426 1.192", "H 2.805 0.572 1.653", "H 0.113 -1.232 -3.212", "H -1.010 0.348 -1.797", "H -1.626 -1.973 -1.726", "H 1.859 0.969 -1.506", "H -2.234 -0.689 1.929", "H -2.870 1.603 -0.875", "H -3.218 2.785 0.247", "H -1.621 2.574 -0.278", "H -2.389 1.393 0.734", "H -1.755 0.512 2.796", "H -2.211 -2.922 2.423", "H -1.180 -2.604 1.315", "H 0.519 2.958 -1.157", "H 0.195 3.907 0.029"], "the products' complex": ["Si 1.915 2.236 1.190", "Si 0.475 1.990 -0.644", "Si 1.092 0.330 -2.180", "Si -1.804 2.063 -0.098", "H -1.521 2.247 -3.610", "F 0.707 3.420 -1.513", "F 0.152 -0.023 0.582", "N -1.507 -1.995 -0.181", "O -0.803 -0.274 3.071", "O 1.979 -1.905 1.035", "O 0.517 -3.954 -0.051", "H 2.928 1.149 1.233", "H 2.652 3.531 1.129", "H 1.158 2.216 2.469", "H -0.026 -0.617 -2.427", "H 1.477 0.922 -3.492", "H 2.256 -0.451 -1.683", "H -2.524 0.875 -0.628", "H -1.995 2.093 1.377", "H -2.464 3.275 -0.660", "H -1.816 1.555 -3.495", "H -0.885 -2.836 -0.176", "H -0.927 -1.166 0.103", "H -1.892 -1.847 -1.119", "H -2.278 -2.125 0.482", "H -0.449 -0.126 2.163", "H -1.355 0.503 3.243", "H 1.343 -1.161 0.895", "H 2.094 -1.960 1.995", "H 1.110 -3.298 0.398", "H 0.393 -4.668 0.592"]}, "run_times": ["search by a learned potential (OrbMol-v2) plus a model of solvation (31 atoms): 947 s on 32 vCPUs (AMD EPYC).", "convergence of saddles, with the descents to their ends, by B3LYP-D4 in C-PCM water, in PySCF, 3 runs (31 atoms): 920 to 4,288 s each on 8 vCPUs (AMD EPYC, Intel Xeon).", "relaxation of the lowest candidates by B3LYP-D4 in C-PCM water, in PySCF, 3 runs (31 atoms): 524 to 642 s each on 8 vCPUs (AMD EPYC).", "vibrations by B3LYP-D4 in C-PCM water, in PySCF, 5 runs (31 atoms): 535 to 904 s each on 32 vCPUs (AMD EPYC, Intel Xeon).", "search by a learned potential (OrbMol-v2) plus a model of solvation, 3 runs (14 to 17 atoms): 19 to 483 s each on 16 vCPUs (AMD EPYC).", "relaxation of the lowest candidates by B3LYP-D4 in C-PCM water, in PySCF, 5 runs (2 to 17 atoms): 12 to 150 s each on 4 vCPUs (AMD EPYC).", "vibrations by B3LYP-D4 in C-PCM water, in PySCF, 3 runs (14 to 17 atoms): 98 to 161 s each on 16 vCPUs (AMD EPYC).", "search by a learned potential (OrbMol-v2) plus a model of solvation, 2 runs (2 atoms): 11 to 13 s each on 4 vCPUs (AMD EPYC).", "vibrations by B3LYP-D4 in C-PCM water, in PySCF, 2 runs (2 atoms): 4 to 7 s each on 4 vCPUs (AMD EPYC).", "def2-TZVPD single points in PySCF, in four functionals in SMD water, and in ωB97M-V also in C-PCM and a vacuum, 10 runs (2 to 31 atoms): 5 to 1,259 s each on 4 vCPUs (AMD EPYC, Intel Xeon)."]}